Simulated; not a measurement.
{"formula": "Cs2CuMnSe4", "space_group": "Fddd", "property": "relaxed structure and formation energy", "method": {"name": "r²SCAN+rVV10", "program": "dft"}, "notes": ["A learned potential took the relaxation's first steps, and DFT finished it. No distortion of lower symmetry was looked for, except any that an order of spins or orbitals brings, so the crystal may be unstable against one.", "The hull is built from a list of measured and predicted phases of these elements, in the same method. Most of those were relaxed by a learned potential and then loosely by DFT, which in a few left the potential's cell as it was.", "In our tests the cohesive energies of 22 transition metals missed by 0.4 eV per atom on average, and a compound carries its elements' errors in proportion.", "The formation energy is relative to bcc Cs, fcc Cu, antiferromagnetic δ-Mn (lower in r²SCAN+rVV10 than its usual form) and trigonal Se.", "Our list of phases has no other structure of this formula, so none was compared.", "r²SCAN+rVV10 can give a metal moments that are too large, or that the real one lacks, and can choose the wrong order."], "caution": "Some of these results are doubtful; see the notes after them.", "values": {"formation_energy_eV_per_atom": -0.877, "energy_above_hull_meV_per_atom": 65, "cohesive_energy_eV_per_atom": 3.37, "band_gap_eV": 0.0, "states_at_fermi_level_per_eV_per_atom": 0.08, "unenhanced_sommerfeld_coefficient_mJ_per_K2_per_mol_of_atoms": 0.18, "density_g_per_cm3": 4.7, "volume_Å3_per_atom": 30.91, "magnetic_order": "ferromagnetic", "kind_of_order_is_decided_in_this_method": false, "net_moment_μB_per_formula_unit": 2.0, "dimensions_of_bonding": 3, "is_polar": false, "nearest_neighbours_Å": {"Mn–Se": 2.28, "Cu–Se": 2.39, "Cs–Se": 3.59}, "neighbours": {"Cs": "8 Se at 3.59 to 3.76 Å", "Cu": "4 Se at 2.39 Å and 2 Mn at 2.90 Å [CuSe₄ tetrahedron, angles 100 to 115°]", "Mn": "4 Se at 2.28 Å and 2 Cu at 2.90 Å [MnSe₄ tetrahedron]", "Se": "1 Mn at 2.28 Å, 1 Cu at 2.39 Å (Mn–Se–Cu 77°) and 4 Cs at 3.59 to 3.76 Å"}, "lowest_mixture_of_other_formulas": [{"formula": "Cs2Mn3Se4", "space_group": "Ibam", "share_of_atoms": 0.375, "formation_energy_eV_per_atom": -1.233, "structure_is_from": "the Materials Project"}, {"formula": "CsCu3Se3", "space_group": "Pm-3n", "share_of_atoms": 0.292, "formation_energy_eV_per_atom": -0.552, "structure_is_from": "Alexandria"}, {"formula": "Cs2Se3", "space_group": "Cmc2_1", "share_of_atoms": 0.26, "formation_energy_eV_per_atom": -1.013, "structure_is_from": "the Materials Project"}, {"formula": "Cs2Se5", "space_group": "P2_12_12_1", "share_of_atoms": 0.073, "formation_energy_eV_per_atom": -0.75, "structure_is_from": "the Materials Project"}], "energy_above_that_mixture_meV_per_atom": 65}, "structure": {"origin_choice": 2, "cell": {"a": 5.801, "b": 13.877, "c": 24.576}, "sites": [["Cs", "16g", 0.125, 0.125, 0.3036], ["Cu", "8a", 0.125, 0.125, 0.125], ["Mn", "8b", 0.125, 0.125, 0.625], ["Se", "32h", 0.1102, 0.2826, 0.8218]], "relaxed_in": "r²SCAN+rVV10", "before_relaxation": {"source": "a calculated one from the Alexandria database", "space_group": "Fddd", "origin_choice": 2, "cell": {"a": 5.816, "b": 14.491, "c": 25.229}, "sites": [["Cs", "16g", 0.125, 0.125, 0.3041], ["Cu", "8a", 0.125, 0.125, 0.125], ["Mn", "8b", 0.125, 0.125, 0.625], ["Se", "32h", 0.1058, 0.2852, 0.8229]]}}, "notes_on_the_results": {"notes": ["The states at the Fermi level are averaged over about 0.1 eV. Its bands overlap so little that this average may be what gives it most of them, so they and the Sommerfeld coefficient are only rough.", "Through its 4 Se, Cu shares edges with 2 Mn. Through its 4 Se, Mn shares edges with 2 Cu. That count leaves out Cs.", "The relaxed crystal is itself among the listed phases, one from Alexandria.", "The magnetic order is undecided, since the lowest states are too close to rank with confidence.", "The gap depends on the order: in r²SCAN+rVV10 and on the same k-points, another state, with opposed spins and no net moment, has a gap of 0.25 eV.", "Any gap is under 0.05 eV, as the valence and conduction bands touch or nearly do. They are at most 0.01 eV apart.", "Its bands, in r²SCAN+rVV10, touch or overlap only slightly, and that functional can close a real gap."], "on_the_method": {"known_error": "On compounds with a large volume per atom in our tests, it missed measured formation enthalpies by 0.06 eV per atom and volumes by 1.7% on average. Its competing phases and elements may have used any of our builds. Put on one zero, their energies agreed within 0.13 meV per atom in nine of ten, but about one magnetic run in fifty ended in another state."}}, "run_times": {"relaxation_and_ground_state": ["The learned potential PET-OMat, first guess at the structure, which DFT may not use (16 atoms): 8 s on 4 vCPUs (AMD EPYC).", "r²SCAN+rVV10 single point (16 atoms, 20 k-points, spin-polarised): 28 s on 4 vCPUs (AMD EPYC).", "r²SCAN+rVV10 single point, 17 runs: from 10 s (16 atoms, 96 k-points, spin-polarised, light settings) to 2.6 min (32 atoms, 120 k-points, spin-polarised) on 16 vCPUs, summing to 14 min.", "r²SCAN+rVV10 relaxation, 2 runs (16 atoms, spin-polarised): 23 s (40 k-points, 5 steps) and 36 s (80 k-points, 2 steps) on 16 vCPUs.", "r²SCAN+rVV10 single point with band energies, 4 runs (16 atoms, 240 k-points, spin-polarised): from 50 s (bands at 26 k-points) to 97 s (bands at 132 k-points) on 16 vCPUs (Intel Xeon), summing to 4.8 min.", "Together these used 5.2 vCPU-hours."]}}